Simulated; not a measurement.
{"subject": "A step of wet etching: the Ga–O bond of Ga(OH)₂(H₂O)–OSn(OH)₃, attacked in water by HF with H₃O⁺, with 3 further water molecules", "context": "The cluster is a free molecule that stands for one site of an oxide of In, Ga, Zn or Sn, such as IGZO or ITO, with no lattice to hold it. A metal starts with at most four neighbours here, fewer than it has in many solids, and so may react far more easily than its film. Its levels include its uptake of water, which is taken to be fast, so they aren't like for like with a nonmetal's. It can take up only the case's own few waters, which it shares with any second metal, so it may still have too few. The etchant is met in acidified HF. Clusters and etchants are crossed systematically, so this needn't be a workable etch, and one step's rate isn't a film's etch rate.", "cluster_smiles": "[OH][Sn]([OH])([OH])[O:2][Ga:1]([OH])([OH])<-[OH2]", "etchant_smiles": "[FH:3].[OH3+]", "numbered_atoms": "1 is the centre, 2 leaves it, and 3 or an atom like it attacks. Protons on N, O, S and halogens are free to move, so the names are of the starting forms.", "total_charge": 1, "method": {"search": "A learned potential (OrbMol-v2), with a correction for the solvent that we fitted to DFT, searched at random for the complexes, intermediates and saddles, with protons passing directly or by way of the other molecules. It kept only paths on which the named etchant breaks the named bond, though a water may bind the centre too, and which leave the cluster's other bonds whole. So an attack by another of the molecules, on another bond or on a capping group may be faster. It also left out structures with a further bridge to a metal, which can be much lower. Most of that search ran on a quicker network that we taught to copy the potential, which then refined the lowest. A second search tried more of the waters on each metal, and other ways of sharing them and their protons, at the minima and saddles of the likelier paths, and a third did so again at those that then seemed to decide the barrier. DFT converged those that seemed clearly lower, and ωB97M-V chose among them. B3LYP-D4 binds each of a metal's ligands about 10 kJ/mol more weakly than ωB97M-V. That, and its liking for H₃O⁺, were then allowed for in choosing those forms, the paths and the side wells. All structures are closed shells, so no path by way of radicals, or of the solid's own electrons and holes, was searched.", "structures_and_vibrations": "B3LYP-D4 in PySCF, in a C-PCM continuum of water with SMD's radii (but at least 2 Å for metals), then converged the lowest candidates, followed each saddle downhill to both its ends by relaxations in short steps, and gave the vibrations, by differences of its forces. Its basis is def2-SVP on H to F, and def2-TZVP on heavier atoms without the main groups' f functions, with diffuse functions on N, chalcogens and halogens. Every structure, vibration and energy here is from DFT or beyond. ", "energies": "Final energies are single points by PySCF, in the def2-TZVPD basis with density fitting, in SMD's continuum of water at 25 °C, with SMD18's radii for Br and I and at least 2 Å for each metal. Elements past Kr have def2's scalar-relativistic core potentials, and there is no other relativity, no spin–orbit coupling and no counterpoise correction. The second continuum is C-PCM, with 1.2 times the van der Waals radii (1.32 Å for H, and at least 2.4 Å for metals) and no surface tensions. The values in a vacuum are on the same structures. There most ions with two or more negative charges don't bind their last electrons, which only the basis holds in. CCSD(T) is a composite estimate of its basis limit in a vacuum, with ωB97M-V's solvation energy added: Hartree–Fock in quadruple zeta, MP2's correlation extrapolated from triple and quadruple zeta (both by PySCF), and Psi4's DLPNO-CCSD(T) less its local MP2 in triple zeta, with its normal cut-offs, but for a tight one on pairs and looser ones on triples. The bases are jun-cc-pV(n+d)Z for H, B to F and Al to Cl, cc-pwCVnZ for the d block, and aug-cc-pwCVnZ less its highest diffuse shell for the heavier p block, with core potentials from Cu on. The d block's outer cores and the heavier p block's d shells are correlated, and other cores are frozen. On 14 small reactions of ours, the local approximation was 0.014 eV (0.6% of their mean size) from canonical CCSD(T) on average, and at most 0.04 eV (3%), and bound every complex a little too weakly.", "charges_and_bond_orders": "Charges, Wiberg's bond orders (both in intrinsic atomic orbitals) and frontier levels are ωB97M-V's in SMD. Atoms are numbered by their lines in that point's own structure, and angles are in degrees.", "free_energies": "A free energy adds to each method's energy the zero-point and thermal terms of a rigid rotor and harmonic oscillator, with Grimme's free-rotor entropy for soft modes, at 1 mol/L. Each state is the lowest arrangement that was found for it, with no symmetry number or entropy of conformers, so values are for one bond. Changes of conformer and of hydrogen bonds, the moves of protons away from an intermediate's centre or within the reactants' and products' complexes, and a metal's uptake of water are all taken to be fast.", "barriers_and_rates": "The barrier is the largest rise in free energy along the path, from the separate reactants, their complex, or any intermediate that is reached before that rise's top. B3LYP-D4, with estimated thermal terms, judges which minima off the path are so reached. But where such a minimum seemed deep enough to raise the barrier, and its way in lay within about 30 kJ/mol of that top, ωB97M-V at 25 °C settles it for all methods. Every method's barrier is along the path that is lowest by ωB97M-V, which needn't be its own lowest. Rates are Eyring's, with no tunnelling or recrossing. The continuum is that of pure water at 25 °C at every temperature, which is a rough stand-in for a hot or concentrated bath, and its own entropy is counted in the energy. Bringing molecules together costs a gas's entropy here, so a barrier from the separate reactants probably grows too fast with temperature, by roughly 15 kJ/mol in 100 K, and these rates give no reliable activation energy."}, "known_errors": "These calculations missed their check against measurements, in every method. On 31 measured rates of molecules in water, ωB97M-V's barriers are 13 kJ/mol (17%) off on average, which is over a hundredfold in rate. It orders 49 of 53 clearly different pairs of molecules' rates rightly, but its differences are about as far off as the measured ones are large. Against 19 etch rates of Si, Ge and their compounds, each taken as one site's barrier, it's 27 kJ/mol (30%) off, and orders only 16 of 21 clear pairs rightly, so it doesn't predict selectivities. Its 22 activation energies are 30 kJ/mol (51%) too low on average. No molecule tested an oxidation, fluoride's attack on Si, or any bond of Si or Ge but Si–O, and nothing tested HfO₂, ZrO₂, a low-k film or any III–V compound but AlN. For metals, ωB97M-V's barriers are 15 kJ/mol (29%) too low on average for eight exchanges on dissolved Al and Ga. Against nine etch rates of metals' oxides they are 44 (54%) too low, and order only 8 of 14 clear pairs rightly. In our own tests, three new searches in place of the one, with an earlier and less thorough way of following them up, moved 102 barriers by 4 kJ/mol (6%) on average, 13 of them by over 10, and by at most 26. Converging and vibrating the structures again in a triple-zeta basis on every atom moved 21 smaller cases' barriers by 1.2 kJ/mol (1.4%) on average, and by at most 4. The forces leave out the grid's response. Adding it, on a finer grid, moved 34 structures' free energies by 0.3 kJ/mol on average (0.4% of a typical barrier), and by at most 3.", "separate_reactants": {"about": "The zero of every level is the cluster alone at 1 mol/L, and the etchant together with its waters at 1 mol/L, each in the continuum. That leaves out the coming together of HF and H₃O⁺ from a dilute bath, whose free energy is +21 kJ/mol by ωB97M-V at 1 mol/L, from three waters round each. Its metal has taken up no more water there, so the other levels include any that it then binds.", "cluster": {"centre": "Ga2", "centre's_charge": 1.39, "centre's_neighbours": [{"atoms": "Ga2–O5", "group": "O(Sn), which leaves", "length_ang": 1.844, "bond_order": 0.67, "charge": -1.02, "hydrogen_bonds_accepted": 0}, {"atoms": "Ga2–O1", "group": "OH", "length_ang": 1.831, "bond_order": 0.7, "charge": -0.94, "hydrogen_bonds_accepted": 0, "angle_from_the_leaving_atom": 111}, {"atoms": "Ga2–O3", "group": "OH", "length_ang": 1.832, "bond_order": 0.7, "charge": -0.94, "hydrogen_bonds_accepted": 0, "angle_from_the_leaving_atom": 116}, {"atoms": "Ga2–O4", "group": "OH₂", "length_ang": 2.006, "bond_order": 0.39, "charge": -0.7, "hydrogen_bonds_accepted": 0, "angle_from_the_leaving_atom": 103}], "highest_filled_eV": -10.922, "lowest_empty_eV": -0.224}, "etchant_with_its_waters": {"molecules": "HF + H₃O⁺ + 3 H₂O", "highest_filled_eV": -12.274, "imaginary_modes_counted_as_real_per_cm": ["30i"]}}, "mechanism": "binding first: the metal takes a new group, beside its waters or in place of one, and the bond breaks afterwards", "lowest_path_found": [{"point": "the reactants' complex", "molecules": "GaSnH₁₇O₁₁²⁺ + F⁻", "free_energy_at_25_C_kJ_per_mol": {"ωB97M-V": -108.9, "PBE0-D3(BJ)": -83.0, "r²SCAN-D4": -113.1, "LC-ωPBE-D3(BJ)": -98.2, "ωB97M-V in C-PCM": -115.2}, "energy_without_thermal_terms_by_ωB97M-V_kJ_per_mol": -195.9, "centre": "Ga6", "centre's_charge": 1.36, "centre's_neighbours": [{"atoms": "Ga6–O5", "group": "OH(Sn), which leaves", "length_ang": 1.928, "bond_order": 0.49, "charge": -0.83, "hydrogen_bonds_accepted": 0}, {"atoms": "Ga6–O1", "group": "OH₂", "length_ang": 2.054, "bond_order": 0.36, "charge": -0.67, "hydrogen_bonds_accepted": 0, "angle_from_the_leaving_atom": 92}, {"atoms": "Ga6–O7", "group": "OH₂", "length_ang": 1.988, "bond_order": 0.42, "charge": -0.72, "hydrogen_bonds_accepted": 0, "angle_from_the_leaving_atom": 98}, {"atoms": "Ga6–O8", "group": "OH₂", "length_ang": 1.983, "bond_order": 0.43, "charge": -0.72, "hydrogen_bonds_accepted": 0, "angle_from_the_leaving_atom": 90}, {"atoms": "Ga6–O9", "group": "OH₂", "length_ang": 1.998, "bond_order": 0.41, "charge": -0.7, "hydrogen_bonds_accepted": 0, "angle_from_the_leaving_atom": 87}, {"atoms": "Ga6–O11", "group": "OH₂", "length_ang": 2.04, "bond_order": 0.37, "charge": -0.66, "hydrogen_bonds_accepted": 0, "angle_from_the_leaving_atom": 175}]}, {"point": "saddle 1", "what": "Between the two ends of its descents, Ga6–F10 forms, H23 moves from F10 to O1 and H30 moves from O4 to O7.", "unstable_mode_per_cm": "92i", "that_mode_mostly_changes": ["Ga6–F10"], "free_energy_at_25_C_kJ_per_mol": {"ωB97M-V": -84.6, "PBE0-D3(BJ)": -59.7, "r²SCAN-D4": -86.9, "LC-ωPBE-D3(BJ)": -71.8, "ωB97M-V in C-PCM": -99.9}, "energy_without_thermal_terms_by_ωB97M-V_kJ_per_mol": -154.9, "centre": "Ga6", "centre's_charge": 1.33, "centre's_neighbours": [{"atoms": "Ga6–O5", "group": "OH(Sn), which leaves", "length_ang": 1.983, "bond_order": 0.43, "charge": -0.83, "hydrogen_bonds_accepted": 0}, {"atoms": "Ga6–O7", "group": "OH", "length_ang": 1.888, "bond_order": 0.56, "charge": -0.83, "hydrogen_bonds_accepted": 1, "angle_from_the_leaving_atom": 96}, {"atoms": "Ga6–O8", "group": "OH", "length_ang": 1.846, "bond_order": 0.69, "charge": -0.93, "hydrogen_bonds_accepted": 0, "angle_from_the_leaving_atom": 97}, {"atoms": "Ga6–F10", "group": "FH", "length_ang": 2.496, "bond_order": 0.15, "charge": -0.55, "hydrogen_bonds_accepted": 0, "angle_from_the_leaving_atom": 81}, {"atoms": "Ga6–O11", "group": "OH₂", "length_ang": 2.004, "bond_order": 0.39, "charge": -0.7, "hydrogen_bonds_accepted": 0, "angle_from_the_leaving_atom": 89}, {"atoms": "Ga6–O14", "group": "OH₂", "length_ang": 2.139, "bond_order": 0.31, "charge": -0.68, "hydrogen_bonds_accepted": 0, "angle_from_the_leaving_atom": 176}], "other_changing_bonds": [{"atoms": "O1–H23", "length_ang": 1.321, "bond_order": 0.33}, {"atoms": "O4–H30", "length_ang": 1.081, "bond_order": 0.56}, {"atoms": "O7–H30", "length_ang": 1.38, "bond_order": 0.27}, {"atoms": "F10–H23", "length_ang": 1.063, "bond_order": 0.49}]}, {"point": "intermediate 1", "what": "an intermediate with the bond whole, and a new group other than water on the metal", "molecules": "GaSnH₁₅O₁₀F⁺ + H₂O", "free_energy_at_25_C_kJ_per_mol": {"ωB97M-V": -137.4, "PBE0-D3(BJ)": -106.8, "r²SCAN-D4": -135.9, "LC-ωPBE-D3(BJ)": -120.8, "ωB97M-V in C-PCM": -153.6}, "energy_without_thermal_terms_by_ωB97M-V_kJ_per_mol": -230.7, "centre": "Ga6", "centre's_charge": 1.37, "centre's_neighbours": [{"atoms": "Ga6–O5", "group": "OH(Sn), which leaves", "length_ang": 1.946, "bond_order": 0.46, "charge": -0.83, "hydrogen_bonds_accepted": 0}, {"atoms": "Ga6–O7", "group": "OH₂", "length_ang": 2.022, "bond_order": 0.39, "charge": -0.71, "hydrogen_bonds_accepted": 0, "angle_from_the_leaving_atom": 87}, {"atoms": "Ga6–O9", "group": "OH₂", "length_ang": 2.036, "bond_order": 0.37, "charge": -0.69, "hydrogen_bonds_accepted": 0, "angle_from_the_leaving_atom": 87}, {"atoms": "Ga6–F10", "group": "F", "length_ang": 1.848, "bond_order": 0.54, "charge": -0.66, "hydrogen_bonds_accepted": 0, "angle_from_the_leaving_atom": 173}, {"atoms": "Ga6–O11", "group": "OH₂", "length_ang": 2.075, "bond_order": 0.34, "charge": -0.67, "hydrogen_bonds_accepted": 0, "angle_from_the_leaving_atom": 87}, {"atoms": "Ga6–O14", "group": "OH₂", "length_ang": 2.028, "bond_order": 0.38, "charge": -0.7, "hydrogen_bonds_accepted": 0, "angle_from_the_leaving_atom": 95}]}, {"point": "saddle 2", "what": "Between the two ends of its descents, Ga6–O5 breaks and H18 moves from O7 to O4.", "unstable_mode_per_cm": "84i", "that_mode_mostly_changes": ["O5–Ga6"], "free_energy_at_25_C_kJ_per_mol": {"ωB97M-V": -83.2, "PBE0-D3(BJ)": -61.0, "r²SCAN-D4": -87.4, "LC-ωPBE-D3(BJ)": -70.9, "ωB97M-V in C-PCM": -96.0}, "energy_without_thermal_terms_by_ωB97M-V_kJ_per_mol": -175.5, "centre": "Ga6", "centre's_charge": 1.4, "centre's_neighbours": [{"atoms": "Ga6–O5", "group": "OH(Sn), which leaves", "length_ang": 2.866, "bond_order": 0.08, "charge": -0.86, "hydrogen_bonds_accepted": 1}, {"atoms": "Ga6–O7", "group": "OH", "length_ang": 1.875, "bond_order": 0.59, "charge": -0.85, "hydrogen_bonds_accepted": 1, "angle_from_the_leaving_atom": 94}, {"atoms": "Ga6–O8", "group": "OH₂", "length_ang": 2.007, "bond_order": 0.39, "charge": -0.7, "hydrogen_bonds_accepted": 0, "angle_from_the_leaving_atom": 58}, {"atoms": "Ga6–O9", "group": "OH₂", "length_ang": 2.01, "bond_order": 0.4, "charge": -0.69, "hydrogen_bonds_accepted": 0, "angle_from_the_leaving_atom": 75}, {"atoms": "Ga6–F10", "group": "F", "length_ang": 1.82, "bond_order": 0.58, "charge": -0.64, "hydrogen_bonds_accepted": 0, "angle_from_the_leaving_atom": 157}, {"atoms": "Ga6–O14", "group": "OH₂", "length_ang": 2.019, "bond_order": 0.4, "charge": -0.71, "hydrogen_bonds_accepted": 0, "angle_from_the_leaving_atom": 82}], "other_changing_bonds": [{"atoms": "O4–H18", "length_ang": 1.047, "bond_order": 0.61}, {"atoms": "O7–H18", "length_ang": 1.459, "bond_order": 0.22}]}, {"point": "the products' complex", "molecules": "SnH₈O₆ + GaH₉O₅F⁺", "free_energy_at_25_C_kJ_per_mol": {"ωB97M-V": -120.0, "PBE0-D3(BJ)": -91.3, "r²SCAN-D4": -120.1, "LC-ωPBE-D3(BJ)": -106.1, "ωB97M-V in C-PCM": -142.7}, "energy_without_thermal_terms_by_ωB97M-V_kJ_per_mol": -191.5, "centre": "Ga6", "centre's_charge": 1.37, "centre's_neighbours": [{"atoms": "Ga6–O5", "group": "OH(Sn), which leaves", "length_ang": 3.905, "bond_order": 0, "charge": -0.88, "hydrogen_bonds_accepted": 1}, {"atoms": "Ga6–O7", "group": "OH₂", "length_ang": 2.005, "bond_order": 0.4, "charge": -0.71, "hydrogen_bonds_accepted": 0}, {"atoms": "Ga6–O8", "group": "OH", "length_ang": 1.89, "bond_order": 0.55, "charge": -0.85, "hydrogen_bonds_accepted": 1}, {"atoms": "Ga6–O9", "group": "OH₂", "length_ang": 2.011, "bond_order": 0.39, "charge": -0.71, "hydrogen_bonds_accepted": 0}, {"atoms": "Ga6–F10", "group": "F", "length_ang": 1.859, "bond_order": 0.52, "charge": -0.66, "hydrogen_bonds_accepted": 0}, {"atoms": "Ga6–O12", "group": "OH₂", "length_ang": 2.1, "bond_order": 0.32, "charge": -0.68, "hydrogen_bonds_accepted": 0}, {"atoms": "Ga6–O14", "group": "OH₂", "length_ang": 2.108, "bond_order": 0.32, "charge": -0.68, "hydrogen_bonds_accepted": 0}]}], "barrier": {"at_25_C_kJ_per_mol": {"ωB97M-V": 54.2, "PBE0-D3(BJ)": 45.7, "r²SCAN-D4": 48.4, "LC-ωPBE-D3(BJ)": 49.9, "ωB97M-V in C-PCM": 57.7}, "range_over_the_methods_kJ_per_mol": 12.0, "that_range_as_percent_of_ωB97M-V's_barrier": 22, "by_ωB97M-V_it_runs": "from intermediate 1 to saddle 2", "its_parts_by_ωB97M-V_kJ_per_mol": {"energy_in_a_vacuum": 42.9, "the_continuum": 12.3, "zero_point_energy": -2.5, "thermal_enthalpy": -2.8, "minus_T_times_entropy": 4.3}, "the_same_rise_by_the_structures'_B3LYP-D4_kJ_per_mol": 48.4}, "rates": [{"celsius": 25, "barrier_by_ωB97M-V_kJ_per_mol": 54.2, "log10_of_the_rate_per_second_with_1_mol_per_L_of_etchant_with_its_parts_together": {"ωB97M-V": 3.3, "PBE0-D3(BJ)": 4.8, "r²SCAN-D4": 4.3, "LC-ωPBE-D3(BJ)": 4.0, "ωB97M-V in C-PCM": 2.7}}, {"celsius": 80, "barrier_by_ωB97M-V_kJ_per_mol": 55.2, "log10_of_the_rate_per_second_with_1_mol_per_L_of_etchant_with_its_parts_together": {"ωB97M-V": 4.7, "PBE0-D3(BJ)": 5.9, "r²SCAN-D4": 5.5, "LC-ωPBE-D3(BJ)": 5.3, "ωB97M-V in C-PCM": 4.2}}], "net_reaction": {"about": "That bond's reaction with the neutral reagent, between separate molecules in the continuum with no explicit water, each at 1 mol/L but for water, which is pure. Against eight measured equilibria, ωB97M-V's net reactions are 28 kJ/mol (109%) too favourable for the four in which HF replaces a borate's OH, and 6 (47%) off on average for the rest. Against the NBS tables (Wagman et al., J. Phys. Chem. Ref. Data 11, Suppl. 2, 1982), ωB97M-V in SMD hydrates a lone HF 14 kJ/mol (43%) too weakly, and a water 4 kJ/mol (16%) too strongly, which by itself makes the side with HF too high.", "smiles": "F + [OH][Ga]([OH])(<-[OH2])[O][Sn]([OH])([OH])[OH] >> [OH][Ga]([OH])(<-[OH2])[F] + [OH][Sn]([OH])([OH])[OH]", "free_energy_at_25_C_kJ_per_mol": {"ωB97M-V": -43.5, "PBE0-D3(BJ)": -39.5, "r²SCAN-D4": -41.3, "LC-ωPBE-D3(BJ)": -42.7, "CCSD(T)": -38.8, "ωB97M-V in C-PCM": -36.1}, "energy_without_thermal_terms_by_ωB97M-V_kJ_per_mol": -18.3}, "other_saddles_or_held_points": {"about": "These are the structures' own B3LYP-D4 energies, with no thermal terms, above the reactants' complex. None is on the paths above.", "list": [{"between": ["the reactants' complex", "an intermediate with the bond whole, and a new group other than water on the metal"], "is_a_saddle": true, "energy_kJ_per_mol": 38.6, "changing_bonds_ang": ["Ga–F 2.54"]}]}, "starts_in_the_search": 10629, "series": ["Ga(OH)₂(H₂O) bound to a metal through O, in which what changes is the group that leaves", "Ga(OH)₂(H₂O)–OSn(OH)₃ with each etchant"], "structures_ang": {"the separate cluster": ["O -2.381 1.336 1.273", "Ga -0.571 1.055 1.256", "O 0.352 1.972 2.545", "O -0.323 -0.885 1.705", "O 0.093 1.187 -0.459", "Sn 0.499 -0.240 -1.719", "O -0.702 -0.440 -3.279", "O 2.225 -0.021 -2.659", "O 0.503 -1.881 -0.553", "H -2.714 1.474 2.173", "H 1.310 1.914 2.405", "H 0.316 -1.042 2.421", "H -0.012 -1.418 0.903", "H -1.635 -0.501 -3.011", "H 2.954 0.146 -2.037", "H 0.086 -2.656 -0.966"], "the reactants' complex": ["O 2.916 0.245 1.039", "Sn -1.209 -1.607 -0.863", "O -2.395 -1.432 1.016", "O -2.001 0.287 -1.167", "O 0.293 -0.730 0.380", "Ga 1.143 1.000 0.329", "O -0.385 2.024 -0.427", "O 0.568 1.325 2.199", "O 1.749 0.535 -1.518", "F -1.639 0.390 2.544", "O 2.201 2.742 0.235", "O -0.446 -3.380 -0.238", "O 0.121 -1.228 -2.413", "O -2.715 -2.544 -1.856", "H 3.303 -0.453 0.481", "H -2.398 -2.253 1.534", "H -2.231 0.414 -2.101", "H -0.814 2.606 0.222", "H 0.585 2.252 2.485", "H 1.818 1.284 -2.131", "H 0.585 -2.033 -2.694", "H 0.311 -1.134 1.260", "H -0.409 0.941 2.373", "H 1.683 3.563 0.295", "H 2.939 2.830 0.863", "H -2.077 -0.684 1.652", "H -1.027 -4.108 -0.512", "H 1.135 -0.176 -1.955", "H -3.350 -1.899 -2.206", "H -1.119 1.346 -0.764", "H 2.865 -0.123 1.938"], "saddle 1": ["O -1.710 -1.107 1.536", "Sn -0.431 -1.800 0.062", "O 0.443 -3.278 1.106", "O -1.543 -0.407 -1.132", "O 0.860 -0.243 0.574", "Ga 0.641 1.720 0.742", "O -0.967 1.809 -0.243", "O 1.736 1.936 2.213", "O 1.807 -0.007 -2.558", "F -1.064 1.009 2.421", "O 1.880 1.940 -0.818", "O -2.101 -3.206 -0.466", "O 0.530 -2.238 -1.666", "O 0.515 3.854 0.836", "H -1.849 -1.753 2.248", "H 0.145 -3.286 2.029", "H -1.307 -0.447 -2.075", "H -1.704 2.119 0.305", "H 1.909 1.080 2.629", "H 1.346 -0.831 -2.245", "H 1.367 0.236 -3.386", "H 1.788 -0.520 0.626", "H -1.368 0.058 2.057", "H 1.805 2.782 -1.295", "H 1.823 1.195 -1.507", "H -2.892 -2.778 -0.840", "H -1.855 -3.908 -1.095", "H 1.134 -2.991 -1.558", "H 0.737 4.226 1.706", "H -1.336 0.597 -0.790", "H -0.340 4.239 0.583"], "intermediate 1": ["O -0.487 2.570 2.047", "Sn 0.803 1.518 0.894", "O 2.053 0.093 0.044", "O 0.338 2.445 -0.889", "O -0.747 0.132 0.389", "Ga -1.180 -0.816 -1.255", "O -1.386 1.000 -2.118", "O 1.269 -2.165 1.288", "O -0.880 -2.547 -0.225", "F -1.790 -1.730 -2.741", "O -3.151 -0.794 -0.606", "O 1.024 0.159 2.728", "O 2.423 2.585 1.471", "O 0.740 -0.919 -1.902", "H 0.884 -0.456 -2.743", "H 1.757 -1.484 0.755", "H -0.689 1.645 -1.720", "H 1.130 2.644 -1.412", "H 2.971 0.393 -0.035", "H -0.788 -3.330 -0.792", "H -0.061 -2.506 0.355", "H -3.433 0.032 -0.176", "H 1.897 -2.881 1.471", "H -1.403 2.324 1.847", "H -3.791 -0.959 -1.320", "H 1.049 -0.795 2.469", "H 0.299 0.258 3.368", "H 2.153 3.389 1.942", "H 1.378 -0.506 -1.223", "H -1.265 1.001 -3.082", "H -1.115 -0.299 1.174"], "saddle 2": ["O -0.037 1.480 2.186", "Sn 1.266 0.946 0.705", "O 2.272 0.103 -0.874", "O -0.061 1.953 -0.708", "O 0.358 -0.883 0.763", "Ga -1.182 -1.384 -1.602", "O -1.698 0.407 -1.807", "O -0.130 -2.840 -0.707", "O -2.479 -1.587 -0.081", "F -1.988 -2.379 -2.896", "O 2.724 -0.005 2.160", "O -2.503 0.439 1.579", "O 2.505 2.540 0.756", "O 0.571 -0.933 -2.499", "H 0.449 -0.298 -3.224", "H 0.308 -2.251 -0.005", "H 0.425 2.407 -1.417", "H -0.762 1.332 -1.176", "H 2.861 0.737 -1.313", "H -2.400 -2.400 0.445", "H -2.471 -0.806 0.571", "H 3.145 0.607 2.789", "H 0.575 -3.216 -1.261", "H -0.035 2.438 2.344", "H 2.358 -0.734 2.691", "H -1.635 0.875 1.790", "H -3.067 1.144 1.227", "H 2.206 3.193 1.408", "H 1.281 -0.517 -1.876", "H -2.591 0.582 -1.473", "H -0.261 -0.950 1.505"], "the products' complex": ["O -1.274 2.755 2.776", "Sn 0.042 1.444 1.966", "O 1.334 -0.205 1.382", "O 0.202 2.218 0.076", "O -1.490 0.191 1.453", "Ga -0.225 -1.025 -2.035", "O -0.609 0.940 -1.955", "O 1.351 -0.927 -0.995", "O -1.280 -1.535 -0.401", "F -1.718 -1.276 -3.114", "O 0.022 0.183 3.895", "O 0.195 -3.048 -2.414", "O 1.655 2.341 2.792", "O 0.917 -0.620 -3.761", "H 1.235 -1.422 -4.209", "H 1.320 -0.507 0.364", "H 1.042 2.682 -0.070", "H -0.270 1.453 -1.124", "H 1.239 -1.003 1.927", "H -1.373 -0.817 0.334", "H -2.179 -1.823 -0.624", "H -0.858 -0.146 4.146", "H 2.071 -0.478 -1.460", "H -0.810 3.501 3.188", "H 0.368 0.649 4.676", "H 0.669 -3.499 -1.695", "H -0.586 -3.593 -2.611", "H 2.469 1.873 2.547", "H 0.432 -0.117 -4.437", "H -1.547 1.162 -2.070", "H -2.344 0.650 1.453"]}, "run_times": ["search by a learned potential (OrbMol-v2) plus a model of solvation (31 atoms): 732 s on 32 vCPUs (AMD EPYC).", "convergence of saddles, with the descents to their ends, by B3LYP-D4 in C-PCM water, in PySCF, 8 runs (31 atoms): 443 to 1,172 s each on 16 vCPUs (AMD EPYC, Intel Xeon).", "relaxation of the lowest candidates by B3LYP-D4 in C-PCM water, in PySCF, 6 runs (31 atoms): 341 to 802 s each on 16 vCPUs (AMD EPYC, Intel Xeon).", "search by a learned potential (OrbMol-v2) plus a model of solvation, 5 runs (15 to 31 atoms): 176 to 2,341 s each on 16 vCPUs (AMD EPYC, Intel Xeon).", "vibrations by B3LYP-D4 in C-PCM water, in PySCF, 5 runs (31 atoms): 1,028 to 1,532 s each on 32 vCPUs (AMD EPYC, Intel Xeon).", "def2-TZVPD single points in PySCF, in four functionals in SMD water, and in ωB97M-V also in C-PCM and a vacuum, 8 runs (31 atoms): 1,063 to 1,519 s each on 8 vCPUs (AMD EPYC, Intel Xeon).", "relaxation of the lowest candidates by B3LYP-D4 in C-PCM water, in PySCF (16 atoms): 330 s on 8 vCPUs (AMD EPYC).", "vibrations by B3LYP-D4 in C-PCM water, in PySCF (16 atoms): 358 s on 16 vCPUs (Intel Xeon).", "relaxation of the lowest candidates by B3LYP-D4 in C-PCM water, in PySCF, 8 runs (2 to 15 atoms): 12 to 165 s each on 4 vCPUs (AMD EPYC, Intel Xeon).", "vibrations by B3LYP-D4 in C-PCM water, in PySCF, 4 runs (2 to 15 atoms): 7 to 311 s each on 4 vCPUs (AMD EPYC, Intel Xeon).", "search by a learned potential (OrbMol-v2) plus a model of solvation, 3 runs (2 to 9 atoms): 11 to 143 s each on 4 vCPUs (AMD EPYC).", "def2-TZVPD single points in PySCF, in four functionals in SMD water, and in ωB97M-V also in C-PCM and a vacuum, 5 runs (2 to 16 atoms): 11 to 539 s each on 4 vCPUs (AMD EPYC)."]}